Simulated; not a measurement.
{"formula": "SrCrF5", "space_group": "P2_1/c", "property": "effective masses", "method": {"name": "r²SCAN+U without spin–orbit coupling or phonons, as the bare bands' conductivity masses, averaged over each edge's carriers at 300 K", "program": "The DFT code and BoltzTraP2 26.3.1"}, "notes": ["A carrier's mass is the harmonic mean over directions.", "The distance to the next band is the least at one k-point, among the states within 0.1 eV of the edge.", "The moments are held in their order, which a real crystal may have lost at 300 K. Another order, even of nearly the same energy, can halve or double a heavy mass.", "Values are capped at 50 mₑ. A heavier mass is only rough, and the interpolation's noise can make it far too light.", "These masses can depend strongly on the U, and with the same U two codes differed by a quarter in one of our tests. Real carriers in such a crystal may hop as small polarons, which are left out.", "Coordinates of k are in the reciprocal axes of the conventional cell.", "The remaining notes are on the crystal's structure and ground state.", "In our tests on five chlorides and bromides, the gap in r²SCAN with a U was up to 1.5 eV too narrow. We have tested no fluoride, whose gap may be several eV too narrow.", "r²SCAN+U can choose the wrong magnetic order, or give one to a crystal that really has none."], "caution": "Some of these results are doubtful; see the notes after them.", "values": {"electron_mass_mₑ": 2.5, "electron_masses_by_direction_mₑ": {"along c": 0.85, "along b": 47, "normal to the bc plane": "over 50"}, "electron_density_of_states_mass_mₑ": 7.6, "effective_density_of_conduction_states_at_300_K_per_cm3": 5.2e+20, "conduction_bottom_at": "zone-boundary point k = (0.5, 0, 0)", "distance_to_the_next_conduction_band_of_its_spin_eV": 0.0, "hole_mass_mₑ": "over 50", "hole_masses_by_direction_mₑ": {"along a": 44, "along b": "over 50", "normal to the ab plane": "over 50"}, "hole_density_of_states_mass_mₑ": 28, "effective_density_of_valence_states_at_300_K_per_cm3": 3.7e+21, "valence_top_at": "zone-boundary point k = (0.5, 0, −0.5)", "distance_to_the_next_valence_band_of_its_spin_eV": 0.0}, "structure": {"cell": {"a": 5.626, "b": 10.537, "c": 7.706, "beta": 109.51}, "sites": [["Sr", "4e", 0.0322, 0.0206, 0.2569], ["Cr", "4e", 0.3887, 0.2464, 0.5978], ["F", "4e", 0.1074, 0.1301, 0.5544], ["F", "4e", 0.155, 0.1159, 0.0079], ["F", "4e", 0.3394, 0.6443, 0.3624], ["F", "4e", 0.3619, 0.2096, 0.3406], ["F", "4e", 0.4003, 0.6071, 0.8177]], "relaxed_in": "r²SCAN+U (U = 1 eV on Cr)", "starting_structure": "a guess, made by putting other elements into a known structure and scaling its cell"}, "ground_state": {"method": "r²SCAN+U", "program": "dft", "energy_above_hull_meV_per_atom": 26, "magnetic_order": "antiferromagnetic", "kind_of_order_is_decided_in_this_method": false}, "notes_on_the_results": {"notes": ["Electrons, whose edge lies at the zone-boundary point k = (0.5, 0, 0): 0.85 mₑ along c, 46.8 along b and 56 normal to the bc plane, with a harmonic mean of 2.46. Their density-of-states mass, with all bands and valleys, is 7.57 mₑ. At the edge's own wavevector, the next band of its spin lies 0.06 eV higher. Among the states within 0.1 eV of the edge, that vertical distance falls to zero.", "The valence band comes within 0.02 eV of its top at the zone-boundary point k = (0.5, 0, 0) too.", "Holes, whose edge lies at the zone-boundary point k = (0.5, 0, −0.5): 43.6 mₑ along a, 57 along b and 2300 normal to the ab plane, with a harmonic mean of 74. Their band comes within 0.02 eV of that edge at the zone-boundary point k = (0.5, 0, 0), where the gap counts as direct. Their density-of-states mass, with all bands and valleys, is 27.7 mₑ. At the edge's own wavevector, the next band of its spin lies 0.02 eV lower. Among the states within 0.1 eV of the edge, that vertical distance falls to zero.", "The remaining notes are on the crystal's structure and ground state.", "The crystal lies 26 meV per atom above another structure of this formula, one built by analogy with a form of BaCrF₅, in space group P2_12_12_1.", "The magnetic order is undecided, since the lowest states are too close to rank with confidence.", "The gap depends on the order: in r²SCAN+U and on the same k-points, another state, with a net moment of 1.5 μB per formula unit, has a gap that is 0.43 eV narrower."], "on_the_method": {"known_error": "We have no test on magnets or on bands as narrow as its holes', whose masses depend strongly on the functional and the U, and whose real carriers often hop as small polarons."}}, "run_times": {"this_property": ["r²SCAN+U single point with band energies, 5 runs (28 atoms, 90 k-points, spin-polarised): from 2.2 min (bands at 52 k-points) to 8.8 min (bands at 320 k-points) on 16 vCPUs, summing to 21 min.", "BoltzTraP2, band interpolation and Boltzmann transport (28 atoms, 16 bands, 565 irreducible k-points): 8 s on 4 vCPUs (Intel Xeon).", "Together these used 5.5 vCPU-hours."]}}